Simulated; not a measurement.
{"formula": "La5In4Sn", "space_group": "P4/mmm", "property": "Mössbauer parameters", "of": {"nucleus": "119Sn"}, "method": {"name": "r²SCAN", "program": "dft", "known_error": "In our tests its isomer shifts missed 27 measured ones by 0.12 mm/s on average, and its splittings were typically a quarter off, and too large for tin(II)."}, "notes": ["The parameters are for atoms at rest. Velocities are for the γ ray of 23.87 keV. The splitting has the sign of eQVzz, for the excited level's tabulated quadrupole moment Q of −132 mb (Stone, IAEA, INDC(NDS)-0833, 2021).", "The isomer shift is against CaSnO₃ or SnO₂, from the density at the nucleus by a straight line that is fitted to the measured shifts of 27 sites. How well it ranks similar crystals hasn't been tested.", "Spin–orbit coupling is left out, which can move the gradients at and beside In and Sn. In our tests it moved some heavy elements' by next to nothing, and Bi's in Bi₂Se₃ by over half."], "structure": {"cell": {"a": 4.062, "c": 18.771}, "sites": [["La", "1a", 0, 0, 0], ["La", "2g", 0, 0, 0.2029], ["La", "2g", 0, 0, 0.4072], ["In", "2h", 0.5, 0.5, 0.1015], ["In", "2h", 0.5, 0.5, 0.3021], ["Sn", "1d", 0.5, 0.5, 0.5]], "relaxed_in": "r²SCAN", "starting_structure": "a calculated one from the Alexandria database"}, "values": {"sites": {"Sn": {"isomer_shift_mm_per_s": 2.0, "quadrupole_splitting_mm_per_s": -1.14, "Vzz_1e21_V_per_m2": 13.7, "asymmetry": 0, "Vzz_axis": "along c (towards a neighbouring In)"}}}, "ground_state": {"method": "r²SCAN", "program": "dft", "energy_above_hull_meV_per_atom": 63, "magnetic_order": "none"}, "notes_on_the_results": {"notes": ["By Löwdin's projections, Sn's valence shell holds 1.37 s and 2.90 p electrons, of which the p orbital along the axis of Vzz holds 0.89 electrons, and the two across it 1.01 each on average. These counts move charge from anions to cations, so they compare only between sites with like neighbours, and to about 0.03 electron. In our tests an imbalance of under 0.2 electron followed the gradient poorly. In a few test crystals an s electron was worth about +3.6 mm/s of shift, and a p electron −0.4."]}, "run_times": {"this_property": ["r²SCAN single point with electric field gradients, 2 runs (10 atoms): 10 s (1,176 k-points) and 13 s (676 k-points) on 16 vCPUs (AMD EPYC).", "r²SCAN single point (10 atoms, 288 k-points): 27 s on 4 vCPUs (AMD EPYC).", "Together these used 7.9 vCPU-minutes."]}}